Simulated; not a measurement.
{"formula": "Sr2AgAu6Si", "space_group": "C2/m", "property": "orbital make-up of the electronic states", "method": {"name": "r²SCAN, with Löwdin's projections of the states", "program": "our DFT code", "known_error": "In our tests on 61 crystals, our DFT code and VASP agreed within 0.05 eV on a centre and 1 point on a share nine times in ten, but another choice of orbitals often changes a share by 10 to 60% of itself, and typically moves a centre by 0.1 eV, or by 0.3 for an early metal's d and 0.7 for a metal's p."}, "notes": ["Our DFT code projects the states on free atoms' orbitals, made orthogonal by Löwdin's method, and our own script averages over energy, so counts and shares are approximate.", "A shell's centre is the mean energy of the middle 80% of its filled states, over all its element's atoms, and its marks are the means around their 10% and 90% points. Its count includes its share of the bonds, so a formally empty shell has one too.", "Energies are from the Fermi level, and states are counted down to −12 eV, or −17 for Si 3p. A shell may have gaps between its marks, so its centre is a mean and needn't be a level. Weight in a distant band can pull a mark far out, and the centre too.", "Densities of states are of both spins, and are converged to about 5%, except beside narrow peaks and in dips. Those at the Fermi level are averaged over about 0.1 eV, so beside a steep edge they take in its tail.", "The empty d shell of Sr is projected on for the shares, and not for the counts.", "The d shell of Sr is wide enough to take in part of the neighbours' states, so its weight at the Fermi level can be too high.", "These states are calculated without spin–orbit coupling, which would split Au 5d."], "caution": "Some of these results are doubtful; see the notes after them.", "structure": {"cell": {"a": 12.174, "b": 5.642, "c": 8.743, "beta": 129.25}, "sites": [["Sr", "4i", 0.2694, 0, 0.8142], ["Ag", "2a", 0, 0, 0], ["Au", "4i", 0.2512, 0, 0.382], ["Au", "8j", 0.006, 0.2472, 0.275], ["Si", "2d", 0, 0.5, 0.5]], "relaxed_in": "r²SCAN", "starting_structure": "a calculated one from the Alexandria database"}, "values": {"filled_shells": {"Ag 4d": {"electrons_per_atom": 9.8, "centre_eV": -4.92, "lower_mark_eV": -6.4, "upper_mark_eV": -3.5}, "Au 5d": {"electrons_per_atom": 9.7, "centre_eV": -4.78, "lower_mark_eV": -6.3, "upper_mark_eV": -3.4}, "Si 3p": {"electrons_per_atom": 3.3, "centre_eV": -4.08, "lower_mark_eV": -7.7, "upper_mark_eV": -0.6}}, "states_at_the_fermi_level_per_eV_per_atom": 0.36, "mean_states_per_eV_per_atom_in_ranges_from_the_fermi_level": {"−1.5 to 0 eV": 0.29, "−0.3 to 0 eV": 0.33, "0 to 0.3 eV": 0.35, "0 to 1.5 eV": 0.42}, "shares_at_the_fermi_level_percent": {"Sr 4d": 24, "Si 3p": 14, "Au 5d": 13, "Ag 4d": 1, "the rest": 47}, "states_at_the_fermi_level_per_eV_per_atom_of_its_element": {"Sr 4d": 0.44, "Ag 4d": 0.046, "Au 5d": 0.081, "Si 3p": 0.49}}, "ground_state": {"method": "r²SCAN", "program": "our DFT code", "energy_above_hull_meV_per_atom": 103, "magnetic_order": "none"}, "notes_on_the_results": {"notes": ["Within 1.5 eV of the Fermi level the density of states, per eV and atom and averaged over about 0.1 eV, is highest (0.55) at +1.45 eV. Within 1.5 eV of the Fermi level it is lowest (0.20) at −1.40 eV.", "The rest of the states lies in shells that aren't named, such as most elements' outer s, or in no orbital, as between the atoms. At the Fermi level it is so large that the named shells are a poor description. Most metals' empty p shells aren't projected on, so their neighbours' counts and shares take in part of that weight."]}, "run_times": {"this_property": ["Our DFT code, r²SCAN single point with density of states, 2 runs (10 atoms, 8×8×8 k-mesh, 14×14×14 k-mesh for the density of states): 2.4 to 2.5 min each on 16 vCPUs (Intel Xeon).", "Of these, the runs added for the analysis of the shells (methods run: r²SCAN) used 39 vCPU-minutes.", "Of these, the runs added for the analysis of the Fermi level (methods run: r²SCAN) used 41 vCPU-minutes.", "A calculation may also rest on runs that weren't added for it."]}}